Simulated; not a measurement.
{"formula": "C12H12Br3N2Sb", "space_group": "P-1", "property": "electric field gradients and quadrupole couplings", "method": {"name": "r²SCAN+rVV10", "program": "dft", "known_error": "In our tests on 74 crystals, 83 quadrupole couplings of various elements lay typically 10% from the measured ones, and within 25% four times in five, though small ones can be far off."}, "notes": ["The gradients are for atoms at rest. Vzz is the tensor's principal value of largest size. A coupling is the size of eQVzz/h, for the isotope's tabulated quadrupole moment Q (Stone, IAEA, INDC(NDS)-0833, 2021). A site's number counts its element's sites in the structure's order.", "Spin–orbit coupling is left out, which can move the gradients at and beside Sb. In our tests it moved some heavy elements' by next to nothing, and Bi's in Bi₂Se₃ by over half.", "Our tests had no ²H, and no ¹⁴N in a molecule. Where water or a CH₃, NH₃ or NH₄ group turns, a measured coupling is an average, and can be far smaller.", "The remaining notes are on the crystal's structure and ground state.", "The gap in r²SCAN+rVV10 is typically 20 to 30% too narrow, by our tests."], "caution": "Some of these results are doubtful; see the notes after them.", "structure": {"cell": {"a": 8.821, "b": 9.443, "c": 10.372, "alpha": 68.94, "beta": 70.04, "gamma": 79.62}, "sites": [["N", "2i", 0.1111, 0.1257, 0.2132], ["N", "2i", 0.2481, 0.243, 0.7341], ["H", "2i", 0.0328, 0.6894, 0.8691], ["H", "2i", 0.1014, 0.4294, 0.6594], ["H", "2i", 0.149, 0.5018, 0.1026], ["H", "2i", 0.2652, 0.9538, 0.2973], ["H", "2i", 0.2889, 0.6183, 0.6212], ["H", "2i", 0.2915, 0.491, 0.3693], ["H", "2i", 0.4062, 0.0694, 0.8105], ["H", "2i", 0.4134, 0.5498, 0.1039], ["H", "2i", 0.392, 0.7562, 0.2226], ["H", "2i", 0.4351, 0.3349, 0.3998], ["H", "2i", 0.4603, 0.1287, 0.2729], ["H", "2i", 0.4412, 0.6055, 0.8678], ["C", "2i", 0.0785, 0.2759, 0.1601], ["C", "2i", 0.18, 0.3809, 0.1444], ["C", "2i", 0.2148, 0.3932, 0.6847], ["C", "2i", 0.2463, 0.0758, 0.2515], ["C", "2i", 0.3213, 0.33, 0.1845], ["C", "2i", 0.3203, 0.4976, 0.663], ["C", "2i", 0.3536, 0.1737, 0.2382], ["C", "2i", 0.3865, 0.1919, 0.7673], ["C", "2i", 0.4149, 0.4475, 0.3253], ["C", "2i", 0.4342, 0.436, 0.1758], ["C", "2i", 0.4669, 0.4459, 0.693], ["C", "2i", 0.4977, 0.2891, 0.7485], ["Sb", "2i", 0.0655, 0.051, 0.7736], ["Br", "2i", 0.0252, 0.7514, 0.4424], ["Br", "2i", 0.203, 0.8176, 0.021], ["Br", "2i", 0.2965, 0.9269, 0.6016]], "relaxed_in": "r²SCAN+rVV10", "starting_structure": "a measured one from the Crystallography Open Database"}, "values": {"sites": {"N1": {"Vzz_1e21_V_per_m2": -5.38, "asymmetry": 0.04, "isotope": "14N", "quadrupole_coupling_size_MHz": 2.66, "highest_NQR_line_MHz": 2.02}, "N2": {"Vzz_1e21_V_per_m2": -5.87, "asymmetry": 0.09, "isotope": "14N", "quadrupole_coupling_size_MHz": 2.9, "highest_NQR_line_MHz": 2.24}, "H1": {"Vzz_1e21_V_per_m2": 2.77, "asymmetry": 0.09, "isotope": "2H", "quadrupole_coupling_size_MHz": 0.191, "highest_NQR_line_MHz": 0.148}, "H2": {"Vzz_1e21_V_per_m2": 2.75, "asymmetry": 0.08, "isotope": "2H", "quadrupole_coupling_size_MHz": 0.19, "highest_NQR_line_MHz": 0.146}, "H3": {"Vzz_1e21_V_per_m2": 2.78, "asymmetry": 0.07, "isotope": "2H", "quadrupole_coupling_size_MHz": 0.192, "highest_NQR_line_MHz": 0.147}, "H4": {"Vzz_1e21_V_per_m2": 2.8, "asymmetry": 0.08, "isotope": "2H", "quadrupole_coupling_size_MHz": 0.193, "highest_NQR_line_MHz": 0.149}, "H5": {"Vzz_1e21_V_per_m2": 2.78, "asymmetry": 0.07, "isotope": "2H", "quadrupole_coupling_size_MHz": 0.192, "highest_NQR_line_MHz": 0.147}, "H6": {"Vzz_1e21_V_per_m2": 2.68, "asymmetry": 0.02, "isotope": "2H", "quadrupole_coupling_size_MHz": 0.185, "highest_NQR_line_MHz": 0.14}, "H7": {"Vzz_1e21_V_per_m2": 2.76, "asymmetry": 0.09, "isotope": "2H", "quadrupole_coupling_size_MHz": 0.19, "highest_NQR_line_MHz": 0.147}, "H8": {"Vzz_1e21_V_per_m2": 2.69, "asymmetry": 0.04, "isotope": "2H", "quadrupole_coupling_size_MHz": 0.186, "highest_NQR_line_MHz": 0.141}, "H9": {"Vzz_1e21_V_per_m2": 2.79, "asymmetry": 0.08, "isotope": "2H", "quadrupole_coupling_size_MHz": 0.193, "highest_NQR_line_MHz": 0.148}, "H10": {"Vzz_1e21_V_per_m2": 2.7, "asymmetry": 0.03, "isotope": "2H", "quadrupole_coupling_size_MHz": 0.187, "highest_NQR_line_MHz": 0.141}, "H11": {"Vzz_1e21_V_per_m2": 2.77, "asymmetry": 0.07, "isotope": "2H", "quadrupole_coupling_size_MHz": 0.192, "highest_NQR_line_MHz": 0.147}, "H12": {"Vzz_1e21_V_per_m2": 2.66, "asymmetry": 0.03, "isotope": "2H", "quadrupole_coupling_size_MHz": 0.184, "highest_NQR_line_MHz": 0.139}, "C1": {"Vzz_1e21_V_per_m2": 2.85, "asymmetry": 0.91}, "C2": {"Vzz_1e21_V_per_m2": 2.8, "asymmetry": 0.02}, "C3": {"Vzz_1e21_V_per_m2": 3.1, "asymmetry": 0.85}, "C4": {"Vzz_1e21_V_per_m2": 3.11, "asymmetry": 0.9}, "C5": {"Vzz_1e21_V_per_m2": 4.02, "asymmetry": 0.16}, "C6": {"Vzz_1e21_V_per_m2": 2.86, "asymmetry": 0.03}, "C7": {"Vzz_1e21_V_per_m2": 3.05, "asymmetry": 0.06}, "C8": {"Vzz_1e21_V_per_m2": 3.04, "asymmetry": 0.86}, "C9": {"Vzz_1e21_V_per_m2": -1.06, "asymmetry": 0.74}, "C10": {"Vzz_1e21_V_per_m2": -1.08, "asymmetry": 0.84}, "C11": {"Vzz_1e21_V_per_m2": 4.12, "asymmetry": 0.13}, "C12": {"Vzz_1e21_V_per_m2": 2.9, "asymmetry": 0.02}, "Sb": {"Vzz_1e21_V_per_m2": 12.0, "asymmetry": 0.93, "isotope": "121Sb", "quadrupole_coupling_size_MHz": 158, "highest_NQR_line_MHz": 42.3}, "Br1": {"Vzz_1e21_V_per_m2": 40.0, "asymmetry": 0.05, "Vzz_axis": "towards a neighbouring Sb", "isotope": "79Br", "quadrupole_coupling_size_MHz": 299, "highest_NQR_line_MHz": 150}, "Br2": {"Vzz_1e21_V_per_m2": -9.2, "asymmetry": 0.64, "Vzz_axis": "at 31° to the line to its nearest atom, an H", "isotope": "79Br", "quadrupole_coupling_size_MHz": 68.7, "highest_NQR_line_MHz": 36.6}, "Br3": {"Vzz_1e21_V_per_m2": 36.4, "asymmetry": 0.05, "Vzz_axis": "towards a neighbouring Sb", "isotope": "79Br", "quadrupole_coupling_size_MHz": 271, "highest_NQR_line_MHz": 136}}}, "ground_state": {"method": "r²SCAN+rVV10", "program": "dft", "energy_above_hull_meV_per_atom": 186, "magnetic_order": "none"}, "notes_on_the_results": {"notes": ["By Löwdin's projections, Br1's p orbital along the axis of Vzz holds 1.54 electrons, and the two across it 1.94 each on average; Br2's p orbital along the axis of Vzz holds 1.93 electrons, and the two across it 1.80 each on average; Br3's p orbital along the axis of Vzz holds 1.57 electrons, and the two across it 1.93 each on average. These counts move charge from anions to cations, so they compare only between sites with like neighbours, and to about 0.03 electron. In our tests such counts followed large changes of a gradient, but not always those of about 10%.", "Where the asymmetry is near 1, Vzz's sign and axis say little."]}, "run_times": {"this_property": ["r²SCAN+rVV10 single point with electric field gradients (60 atoms, 60 k-points): 35 s on 16 vCPUs (AMD EPYC).", "r²SCAN+rVV10 single point (60 atoms, 60 k-points): 36 s on 16 vCPUs (AMD EPYC).", "Together these used 19 vCPU-minutes."]}}